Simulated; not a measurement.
{"formula": "CsPb2F5", "space_group": "I4/mmm", "property": "one free layer's structure and bands, and the energy to peel it off the crystal", "method": {"name": "r²SCAN+rVV10, with HSE06 for the gap that is marked so", "program": "dft", "known_error": "In our tests its exfoliation energies lay within the wide scatter of measurements for three crystals and 35% under the one measurement for a fourth, the gaps of 11 monolayers were on average a fifth narrower than tunnelling spectra give on a substrate (which itself narrows them), and the ionisation energies of three dichalcogenides were within 0.15 eV of the usual values on a substrate, so that with the narrow gaps their affinities came out 0.4 to 0.6 eV too large, while wide-gap BN's ionisation energy was 1.5 eV too small. Those tests were all without HSE06."}, "notes": ["The layer's other figures leave out spin–orbit coupling.", "The shortest contact between the crystal's layers is F–F.", "The layer was relaxed with about 14 Å of vacuum between its images, keeping its symmetry, and wasn't tested for distortions or unstable vibrations. Its cell is converged to about 0.3% by its stress, with any steps made between relaxations in fixed cells.", "The space group and the ground state are the bulk crystal's, as are the sizes of the errors in the later notes, though their warnings about the method hold for the layer too.", "The remaining notes are on the crystal's structure and ground state.", "Without spin–orbit coupling, the gap in r²SCAN+rVV10 of a halide of Tl or Pb is typically about 10% too narrow.", "With spin–orbit coupling a gap in r²SCAN+rVV10 is usually too narrow, so it needn't be nearer the real one than the gap without."], "caution": "Some of these results are doubtful; see the notes after them.", "values": {"exfoliation_energy_meV_per_Å2": 25.5, "exfoliation_energy_meV_per_atom": 70, "layer_band_gap_eV": 4.19, "layer_gap_is_direct": false, "layer_least_direct_gap_eV": 5.05, "layer_valence_top_at": "M", "layer_conduction_bottom_at": "Γ", "layer_band_gap_hse06_eV": 4.59, "layer_band_gap_with_spin_orbit_eV": 3.92, "layer_ionisation_energy_eV": 5.49, "layer_electron_affinity_eV": 1.3, "layer_magnetic_order": "none", "layer_thickness_between_outermost_nuclei_Å": 4.59, "layer_strain_when_freed_percent": -0.4, "layer_spacing_in_the_crystal_Å": 6.73, "shortest_contact_between_layers_Å": 2.95}, "structure": {"free_layer": {"layer_group_in_its_standard_setting": "p4/mmm", "cell": {"a": 4.683, "b": 4.683, "gamma": 90.0}, "columns": ["element", "x", "y", "height_Å"], "atoms": [["Cs", 0.0, 0.0, 0.0], ["Pb", 0.5, 0.5, -2.294], ["Pb", 0.5, 0.5, 2.294], ["F", 0.0, 0.5, -1.903], ["F", 0.5, 0.0, -1.903], ["F", 0.5, 0.5, 0.0], ["F", 0.0, 0.5, 1.903], ["F", 0.5, 0.0, 1.903]], "relaxed_in": "r²SCAN+rVV10"}, "bulk_crystal": {"cell": {"a": 4.701, "c": 13.461}, "sites": [["Cs", "2a", 0, 0, 0], ["Pb", "4e", 0, 0, 0.3281], ["F", "2b", 0, 0, 0.5], ["F", "8g", 0, 0.5, 0.1403]], "relaxed_in": "r²SCAN+rVV10", "starting_structure": "a calculated one from the Alexandria database"}}, "ground_state": {"method": "r²SCAN+rVV10", "program": "dft", "energy_above_hull_meV_per_atom": 15, "magnetic_order": "none"}, "notes_on_the_results": {"notes": ["Where the edges lie is less sure than the gap, since other valleys may come close.", "In HSE06, by the DFT code, at the same positions and without spin–orbit coupling, the layer's gap is 4.59 eV, indirect by 1.14 eV. The crystal's gap in HSE06 is 4.77 eV.", "In the DFT code's r²SCAN+rVV10, the layer's gap is 3.92 eV with spin–orbit coupling and 4.18 eV without.", "The lowest empty level lies so near the vacuum's that it may be a diffuse state, which spreads out from the layer's faces. Its depth, and so the gap and the affinity, can depend much on the functional."]}, "run_times": {"this_property": ["r²SCAN+rVV10 single point, 5 runs (8 atoms): from 5 s to 11 s (both of those: 100 k-points) on 4 vCPUs, summing to 37 s.", "r²SCAN+rVV10 relaxation in a fixed cell, 3 runs (8 atoms, 25 k-points, cell with vacuum, 4 steps): 7 to 13 s each on 4 vCPUs, summing to 31 s.", "r²SCAN+rVV10 single point with band energies, 3 runs (8 atoms, 25 k-points, cell with vacuum): from 6 s (bands at 51 k-points) to 12 s (bands at 65 k-points) on 16 vCPUs (Intel Xeon), summing to 26 s.", "r²SCAN+rVV10 single point with band energies, 3 runs (8 atoms, 25 k-points, cell with vacuum): from 7 s (bands at 18 k-points) to 11 s (bands at 42 k-points) on 4 vCPUs (AMD EPYC), summing to 27 s.", "HSE06 single point with band energies, 2 runs (8 atoms, bands at 1 k-point): 8 s (32 k-points) and 10 s (16 k-points, cell with vacuum) on 16 vCPUs.", "r²SCAN+rVV10+SOC single point with band energies, 2 runs (8 atoms, 18 k-points): 4 s (bands at 12 k-points) and 12 s (with a search for the band edges over many further k-points) on 16 vCPUs.", "Together these used 22 vCPU-minutes."]}}